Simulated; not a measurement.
{"formula": "Sr2Cu4BiSb3", "space_group": "P-4m2", "property": "relaxed structure and formation energy", "method": {"name": "r²SCAN", "program": "our DFT code", "known_error": "On compounds other than oxides and halides in our tests, it missed measured formation enthalpies by 0.06 eV per atom and volumes by 1.6% on average. Its competing phases and elements may have used any of our builds. Put on one zero, their energies agreed within 0.13 meV per atom in nine of ten, but about one magnetic run in fifty ended in another state."}, "notes": ["A learned potential took the relaxation's first steps, and DFT finished it. No distortion of lower symmetry was looked for, except any that an order of spins or orbitals brings, so the crystal may be unstable against one.", "The values with spin–orbit coupling rest on a further run, with no atom moved. All the others leave it out. In our tests on six compounds, our DFT code and VASP differed by 0.01 eV per atom on average in the coupling's effect on the formation energy.", "The hull is built from a list of measured and predicted phases of these elements, in the same method. Most of those were relaxed by a learned potential and then loosely by DFT, which in a few left the potential's cell as it was.", "In our tests the cohesive energies of 22 transition metals missed by 0.4 eV per atom on average, and a compound carries its elements' errors in proportion.", "Without spin–orbit coupling, which lowers free atoms of Tl, Pb, Bi and Po, the cohesive energy is too high.", "The states at the Fermi level are averaged over about 0.1 eV.", "A label such as Cu1 counts that element's sites, in the structure's order.", "Our list of phases has no other structure of this formula, so none was compared."], "values": {"formation_energy_eV_per_atom": -0.467, "energy_above_hull_meV_per_atom": 37, "cohesive_energy_eV_per_atom": 3.38, "band_gap_eV": 0.0, "states_at_fermi_level_per_eV_per_atom": 0.3, "unenhanced_sommerfeld_coefficient_mJ_per_K2_per_mol_of_atoms": 0.71, "density_g_per_cm3": 7.25, "volume_Å3_per_atom": 22.97, "magnetic_order": "none", "formation_energy_with_spin_orbit_eV_per_atom": -0.456, "band_gap_with_spin_orbit_eV": 0.0, "states_at_fermi_level_with_spin_orbit_per_eV_per_atom": 0.31, "dimensions_of_bonding": 3, "is_polar": false, "nearest_neighbours_Å": {"Cu–Sb": 2.55, "Cu–Bi": 2.75, "Sr–Cu": 3.41}, "neighbours": {"Sr": "8 Cu (4 at 3.41 and 4 at 3.54 Å), 6 Sb (4 at 3.44 and 2 at 3.72 Å) and 2 Bi at 3.72 Å [1 more Sb at 3.91 Å]", "Cu1 and Cu2": "4 Sb at 2.68 Å, 4 Cu at 3.25 Å and 4 Sr at 3.41 Å", "Cu3": "3 Sb (1 at 2.55 and 2 at 2.75 Å), 2 Bi at 2.75 Å and 4 Sr at 3.54 Å", "Bi": "4 Cu at 2.75 Å, 4 Sb at 3.25 Å and 4 Sr at 3.72 Å [distorted cuboctahedron]", "Sb1": "4 Cu at 2.75 Å, 4 Bi at 3.25 Å and 4 Sr at 3.72 Å [distorted cuboctahedron]", "Sb2": "5 Cu (1 at 2.55 and 4 at 2.68 Å) and 4 Sr at 3.44 Å [1 more Sr at 3.91 Å]"}, "lowest_mixture_of_other_formulas": [{"formula": "SrCuSb", "space_group": "P6_3/mmc", "share_of_atoms": 0.6, "formation_energy_eV_per_atom": -0.835, "structure_is_from": "the Materials Project"}, {"formula": "BiSb", "space_group": "R3m", "share_of_atoms": 0.2, "formation_energy_eV_per_atom": -0.015, "structure_is_from": "the Materials Project"}, {"formula": "Cu", "share_of_atoms": 0.2}], "energy_above_that_mixture_meV_per_atom": 37}, "structure": {"cell": {"a": 4.591, "c": 10.899}, "sites": [["Sr", "2g", 0, 0.5, 0.2319], ["Cu", "1a", 0, 0, 0], ["Cu", "1b", 0.5, 0.5, 0], ["Cu", "2g", 0, 0.5, 0.6387], ["Bi", "1c", 0.5, 0.5, 0.5], ["Sb", "1d", 0, 0, 0.5], ["Sb", "2g", 0, 0.5, 0.8727]], "relaxed_in": "r²SCAN", "before_relaxation": {"source": "a calculated one from the Alexandria database", "space_group": "P-4m2", "cell": {"a": 4.636, "c": 10.945}, "sites": [["Sr", "2g", 0, 0.5, 0.2308], ["Cu", "1a", 0, 0, 0], ["Cu", "1b", 0.5, 0.5, 0], ["Cu", "2g", 0, 0.5, 0.6396], ["Bi", "1c", 0.5, 0.5, 0.5], ["Sb", "1d", 0, 0, 0.5], ["Sb", "2g", 0, 0.5, 0.8738]]}}, "notes_on_the_results": {"notes": ["The formation energy is relative to fcc Sr (ferromagnetic in r²SCAN, unlike the real metal; the moments lower that metal by about 8 meV per Sr atom), fcc Cu, rhombohedral Bi and rhombohedral Sb.", "No lower state came from starting with parallel spins."]}, "run_times": {"relaxation_and_ground_state": ["The learned potential PET-MAD, first guess at the structure, which DFT may not use (10 atoms): 12 s on 4 vCPUs (AMD EPYC).", "Our DFT code, r²SCAN single point, 5 runs (10 atoms): from 10 s (144 k-points, light settings) to 24 s (384 k-points) on 4 vCPUs (AMD EPYC), summing to 91 s.", "Our DFT code, r²SCAN relaxation (10 atoms, 192 k-points, 4 steps): 12 s on 16 vCPUs (AMD EPYC).", "Our DFT code, r²SCAN single point with band energies (10 atoms, 196 k-points, bands at 111 k-points): 17 s on 16 vCPUs (AMD EPYC).", "Our DFT code, r²SCAN single point with density of states (10 atoms, 147 k-points, 1,176-point k-mesh for the density of states): 17 s on 16 vCPUs (AMD EPYC).", "Our DFT code, r²SCAN+SOC single point with density of states (10 atoms, 147 k-points, 1,176-point k-mesh for the density of states): 57 s on 16 vCPUs (AMD EPYC).", "Together these used 34 vCPU-minutes."]}}